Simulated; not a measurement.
{"formula": "TiW4B6", "space_group": "Cmmm", "property": "surface energy and work function", "of": {"face": "(1 1 0)", "terminations": ["half a plane of B, with Ti at 0.25 Å beneath it as cut", "half a plane of B, with W at 0.34 Å, B at 0.58 Å and W at 0.92 Å beneath it as cut"]}, "method": {"name": "r²SCAN on a slab", "program": "dft", "known_error": "In our r²SCAN tests, work functions were 0.2 eV too low on average and up to 0.7 (37 faces of 16 crystals), and five elements' mean surface energies within 21% of measurement; compounds' are untested."}, "notes": ["The surface stress is rough: in our test on one face of a metal, it went from 0.8 to 1.9 N/m with the mesh and the thickness.", "The cut leaves half of one plane on each side, and a face that ends in a whole plane can have very different values.", "The cut breaks 25.4 W–W (2.83 to 3.07 Å), 23.9 W–B (2.32 to 2.51 Å), 14.1 Ti–B (2.37 to 2.41 Å), 8.5 B–B (1.80 to 1.85 Å), 5.6 Ti–W (2.99 Å) and 2.8 Ti–Ti (3.07 Å) bonds per nm², for the two new faces together.", "The slab's two sides differ, so its energy and stress are their means, and any pair of numbers is in the order of the terminations.", "The slab is bare and stoichiometric. A learned potential (PET-OMat) chose its cut and starting positions, from which r²SCAN relaxed it, with its middle held. A reconstruction may have been missed, and no other thickness was tried.", "The values leave out spin–orbit coupling."], "values": {"mean_surface_energy_J_per_m2": 3.55, "work_function_eV": [4.38, 4.62], "mean_tensile_surface_stress_averaged_over_directions_N_per_m": 4.0, "outer_atoms_move_out_from_slab_middle_A": [{"B": -0.13}, {"B": -0.25}]}, "structure": {"cell": {"a": 3.075, "b": 22.217, "c": 3.165}, "sites": [["Ti", "2a", 0, 0, 0], ["W", "4i", 0, 0.3848, 0], ["W", "4j", 0, 0.1947, 0.5], ["B", "4i", 0, 0.2732, 0], ["B", "4j", 0, 0.0816, 0.5], ["B", "4j", 0, 0.4606, 0.5]], "relaxed_in": "r²SCAN", "starting_structure": "a guess, made by putting other elements into another crystal's structure, and relaxing or resizing it with learned potentials", "slab": {"atoms": 88, "thickness_A": 12.2, "surface_cell": {"a": 6.33, "b": 11.21, "gamma": 90.0}}}, "ground_state": {"method": "r²SCAN", "program": "dft", "energy_above_hull_meV_per_atom": 10, "magnetic_order": "none"}, "notes_on_the_results": {"notes": ["Another cut of this face gives 3.52 J/m², as the mean of its two sides."]}, "run_times": {"this_property": ["The learned potential PET-OMat, first guess at the structure, which DFT may not use (11 atoms): 9 s on 4 vCPUs (Intel Xeon).", "The learned potential PET-OMat, screening and relaxations of candidate slabs, 4 runs (at most 112 atoms): from 22 s (1 face) to 3.9 min (15 faces) on 16 vCPUs, summing to 6.0 min.", "r²SCAN relaxation in a fixed cell, 4 runs (cell with vacuum): from 12 s (11 atoms, 144 k-points, 5 steps) to 2.4 min (88 atoms, 24 k-points, 6 steps) on 16 vCPUs, summing to 5.0 min.", "r²SCAN single point (11 atoms, 324 k-points, cell with vacuum): 24 s on 4 vCPUs (Intel Xeon).", "r²SCAN single point, 7 runs: from 13 s (11 atoms, 1,890 k-points) to 1.7 min (88 atoms, 45 k-points, cell with vacuum) on 16 vCPUs, summing to 4.8 min.", "Together these used 4.3 vCPU-hours.", "These runs were for 4 cuts of its faces together."]}}